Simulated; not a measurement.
{"formula": "LiPbPuCl6", "space_group": "P-31c", "property": "effective masses", "method": {"name": "r²SCAN+rVV10 without spin–orbit coupling or phonons, as the bare bands' conductivity masses, averaged over each edge's carriers at 300 K", "program": "The DFT code and BoltzTraP2 26.3.1"}, "notes": ["A carrier's mass is the harmonic mean over directions.", "The distance to the next band is the least at one k-point, among the states within 0.1 eV of the edge.", "The masses are averaged over magnetic domains.", "A density-of-states mass is that of one band with both spins which would hold as many carriers.", "The moments are held in their order, which a real crystal may have lost at 300 K. Another order, even of nearly the same energy, can halve or double a heavy mass.", "Values are capped at 50 mₑ. A heavier mass is only rough, and the interpolation's noise can make it far too light.", "In reality an actinide's 5f bands are much changed by spin–orbit coupling and by correlation, which are left out, so the figures for any edge that is made of them are only a rough guide.", "Coordinates of k are in the reciprocal axes of the conventional cell.", "The remaining notes are on the crystal's structure and ground state.", "A partly filled 5f shell has several states in r²SCAN, and a calculation can end in one that is up to 0.1 eV per atom above the lowest, with another gap and another ranking of the magnetic orders.", "r²SCAN puts the filled 5f levels of plutonium too high and the empty ones too low, so the real gap may be much wider than r²SCAN's, as it was by 1.5 to 2 eV in our tests of three dioxides.", "With spin–orbit coupling a gap in r²SCAN+rVV10 is usually too narrow, so it needn't be nearer the real one than the gap without.", "r²SCAN+rVV10 can choose the wrong magnetic order, or give one to a crystal that really has none."], "caution": "Some of these results are doubtful; see the notes after them.", "structure": {"cell": {"a": 6.773, "c": 12.339}, "sites": [["Li", "2c", "1/3", "2/3", 0.25], ["Pb", "2b", 0, 0, 0], ["Pu", "2d", "2/3", "1/3", 0.25], ["Cl", "12i", 0.0179, 0.363, 0.1304]], "relaxed_in": "r²SCAN+rVV10", "starting_structure": "a calculated one from the Alexandria database"}, "values": {"electron_mass_mₑ": 36, "electron_masses_by_direction_mₑ": {"in the ab plane": 33, "along c": 43}, "electron_density_of_states_mass_mₑ": 11, "effective_density_of_conduction_states_at_300_K_per_cm3": 9.3e+20, "conduction_bottom_at": "M", "distance_to_the_next_conduction_band_of_its_spin_eV": 0.0, "distance_to_the_conduction_bottom_of_the_other_spin_eV": 1.54, "hole_mass_mₑ": "over 50", "hole_masses_by_direction_mₑ": {"in the ab plane": "over 50", "along c": "over 50"}, "hole_density_of_states_mass_mₑ": 25, "effective_density_of_valence_states_at_300_K_per_cm3": 3.2e+21, "valence_top_at": "L", "distance_to_the_next_valence_band_of_its_spin_eV": 0.0, "distance_to_the_valence_top_of_the_other_spin_eV": 1.69}, "ground_state": {"method": "r²SCAN+rVV10", "program": "dft", "energy_above_hull_meV_per_atom": 59, "magnetic_order": "ferromagnetic", "kind_of_order_is_decided_in_this_method": false}, "notes_on_the_results": {"notes": ["The valence band comes within 0.02 eV of its top at M too.", "Holes, whose edge lies at L: 1200 mₑ in the ab plane and 2300 along c, with a harmonic mean of 1500. Their band comes within 0.02 eV of that edge at M, where the gap counts as direct. Their density-of-states mass, that of one band with both spins which would hold as many carriers as all their valleys do, is 25.2 mₑ. At the edge's own wavevector, the next band of its spin lies 0.01 eV lower. Among the states within 0.1 eV of the edge, that vertical distance falls to zero. The other spin's edge lies about 1.69 eV lower.", "HSE06 puts the valence top near k = (0.33, 0, 0), so the holes' masses may differ from these.", "The gap of these bands, 1.09 eV, is well under HSE06's, 3.53, so their edges may be other states than the real ones, or have other shapes.", "The interpolation failed our checks on a uniform k-mesh of 108 points, so these masses are from one of 336, with any finer points near the band edges.", "The remaining notes are on the crystal's structure and ground state.", "The ground state's moments on plutonium are the spins alone, without the orbital moments that spin–orbit coupling brings. The real moments on plutonium, and their order, may be quite different, or they may vanish.", "The magnetic order is undecided, since the lowest states are too close to rank with confidence.", "A distortion to a lower symmetry strains the crystal by up to 0.6% and shifts atoms by up to 0.01 Å, which is averaged out in the structure that is given."], "on_the_method": {"known_error": "We have no test on magnets or on bands as narrow as its electrons' and holes', whose masses depend strongly on the functional, and whose real carriers often hop as small polarons."}}, "run_times": {"this_property": ["r²SCAN+rVV10 single point with band energies, 11 runs (18 atoms, 96 k-points, spin-polarised): from 56 s (bands at 53 k-points) to 6.2 min (bands at 320 k-points) on 16 vCPUs, summing to 36 min.", "BoltzTraP2, band interpolation and Boltzmann transport, 2 runs (18 atoms, 10 bands): 3 s (51 irreducible k-points) and 8 s (371 irreducible k-points) on 4 vCPUs (Intel Xeon).", "Together these used 9.6 vCPU-hours."]}}